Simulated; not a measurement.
{"formula": "CoMn2V3(PO4)6", "space_group": "P1", "property": "refractive index and optical absorption", "method": {"name": "r²SCAN+U by independent particles, moved to HSE06's gap, without excitons, local fields, phonons or spin–orbit coupling", "program": "dft", "known_error": "We have no test on magnets, and in our tests on 54 other crystals with direct gaps over 1.2 eV, it missed the refractive index measured below the gap by 3% on average."}, "notes": ["HSE06 can hold up moments and open a false gap in a compound that is really a metal, as many with one d electron or a mixed valence are.", "The onsets share the error of HSE06's gap. In our tests on 44 magnetic insulators of 3d metals, HSE06 missed the measured gap, mostly an edge of absorption, by 0.7 eV on average, and was usually too wide.", "The remaining notes are on the crystal's structure and ground state.", "In our tests on oxides, the gap in r²SCAN with a U missed measured ones by 0.5 eV on average, and was about as often too wide as too narrow.", "r²SCAN+U can choose the wrong magnetic order, or give one to a crystal that really has none.", "With a U, an order of the d orbitals can distort a crystal far more than it really does."], "caution": "Some of these results are doubtful; see the notes after them.", "structure": {"cell": {"a": 8.488, "b": 8.49, "c": 8.491, "alpha": 60.39, "beta": 60.39, "gamma": 60.33}, "sites": [["Co", "1a", 0, 0, 0], ["Mn", "1a", 0.1425, 0.1373, 0.137], ["Mn", "1a", 0.6416, 0.6391, 0.6402], ["V", "1a", 0.2872, 0.2837, 0.2835], ["V", "1a", 0.4984, 0.4948, 0.4956], ["V", "1a", 0.7894, 0.7867, 0.7862], ["P", "1a", 0.1017, 0.6781, 0.3963], ["P", "1a", 0.1885, 0.5982, 0.893], ["P", "1a", 0.3983, 0.0991, 0.6783], ["P", "1a", 0.6016, 0.8916, 0.1856], ["P", "1a", 0.682, 0.3958, 0.0993], ["P", "1a", 0.8969, 0.1839, 0.5973], ["O", "1a", 0.0216, 0.6379, 0.8357], ["O", "1a", 0.065, 0.1925, 0.4033], ["O", "1a", 0.1022, 0.8675, 0.2348], ["O", "1a", 0.1386, 0.5164, 0.3352], ["O", "1a", 0.1682, 0.7563, 0.9386], ["O", "1a", 0.1976, 0.4039, 0.0617], ["O", "1a", 0.2355, 0.1021, 0.8666], ["O", "1a", 0.2556, 0.6215, 0.4771], ["O", "1a", 0.3381, 0.1357, 0.5158], ["O", "1a", 0.3853, 0.5593, 0.7305], ["O", "1a", 0.4081, 0.0608, 0.1931], ["O", "1a", 0.4803, 0.2519, 0.6213], ["O", "1a", 0.5205, 0.3346, 0.1358], ["O", "1a", 0.5606, 0.902, 0.6982], ["O", "1a", 0.5636, 0.7294, 0.3821], ["O", "1a", 0.6252, 0.4771, 0.2528], ["O", "1a", 0.6421, 0.834, 0.0182], ["O", "1a", 0.7009, 0.5586, 0.9026], ["O", "1a", 0.7336, 0.3801, 0.5611], ["O", "1a", 0.7596, 0.9378, 0.1651], ["O", "1a", 0.8387, 0.0165, 0.638], ["O", "1a", 0.8714, 0.234, 0.1007], ["O", "1a", 0.905, 0.6969, 0.5594], ["O", "1a", 0.9444, 0.1613, 0.7552]], "relaxed_in": "r²SCAN+U (U = 2.3 eV on Co, 1.7 eV on Mn and 1 eV on V)", "starting_structure": "a calculated one from the Materials Project"}, "values": {"refractive_index_at_long_wavelengths": 1.99, "electronic_permittivity": 3.96, "refractive_index_at_589_nm": 2.11, "refractive_index_at_589_nm_by_polarisation": {"at 44° from b": 2.02, "at 48° from a": 2.08, "at 11° from c": 2.24}, "birefringence_at_long_wavelengths": 0.081, "birefringence_at_589_nm": 0.211, "abbe_number": null, "onset_of_direct_absorption_at_1_per_μm_eV": 1.38, "onset_above_band_gap_eV": 0.01, "onset_of_direct_absorption_at_10_per_μm_eV": 3.04, "direct_absorption_at_589_nm_per_μm": 1.9, "efficiency_of_an_ideal_solar_cell_0.5_μm_thick_by_direct_absorption_percent": 28.3}, "ground_state": {"method": "r²SCAN+U", "program": "dft", "energy_above_hull_meV_per_atom": 24, "magnetic_order": "antiferromagnetic", "kind_of_order_is_decided_in_this_method": false}, "notes_on_the_results": {"notes": ["Every transition is moved up by 0.77 eV, which makes the least direct gap 1.37 eV, as in HSE06. That is also its band gap, to within 0.02 eV.", "The transition across r²SCAN+U's least direct gap is forbidden or nearly so: its Kane energy 2|p|²/m is under 0.01 eV. No transition at that point up to 3.0 eV higher has a mean Kane energy of 1 eV.", "The polarisations' onsets lie close together: their spread, from where one reaches 1 per μm to where all do, is 0.05 eV.", "Up to 8 eV, the mean ε₂, smoothed by 0.1 eV, has peaks of 0.99 at 1.5 eV, 2.2 at 3.6 eV, 2.3 at 4.6 eV and 1.7 at 5.6 eV.", "Light of 589 nm lies above the direct gap, so the index there is the real part of a complex one, which we haven't tested and which can change fast with the wavelength. The mean index rises by 0.1156 from 656 to 486 nm, for an Abbe number of 9.7, which doesn't count, since the crystal absorbs at or near those wavelengths.", "Sunlight (AM1.5G) offers 34.2 mA/cm² above the band gap of 1.36 eV, of which a film 500 nm thick on a mirror, with no reflection at its front, absorbs 28.9. With only the radiative loss of a perfect absorber with that gap, a film's efficiency would be 28.3%. That is as uncertain as the absorption near the edge.", "The shift exceeds the gap that it corrects, so the strength of the absorption near the edge is uncertain. Where that absorption is strong, the index is uncertain too, even at long wavelengths. In a magnet one shift for all transitions is crude, and those within an ion's own shell, which colour many such crystals, are missing.", "The remaining notes are on the crystal's structure and ground state.", "The crystal's structure is within 0.1 Å of space group R3.", "The crystal's relaxation began in space group R3 with 36 atoms in the primitive cell, and didn't keep that symmetry.", "The magnetic order is undecided, since the lowest states are too close to rank with confidence."]}, "run_times": {"this_property": ["HSE06 single point with band energies (72 atoms, 6 k-points, bands at 6 k-points, spin-polarised): 3.6 min on 32 vCPUs (AMD EPYC).", "r²SCAN+U single point with independent-particle optics (72 atoms, 72 k-points, 36-point k-mesh for the optics, 515 bands, k·p interpolation between the k-points, spin-polarised): 5.6 min on 32 vCPUs (AMD EPYC).", "r²SCAN+U single point with independent-particle optics (72 atoms, 72 k-points, 1 k-point for the optics, 149 empty bands, spin-polarised): 29 min on 16 vCPUs (AMD EPYC).", "Together these used 13 vCPU-hours."]}}